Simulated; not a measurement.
{"formula": "Mg2Pt9Ge", "space_group": "P4/mmm", "property": "electric field gradients and quadrupole couplings", "method": {"name": "r²SCAN", "program": "dft", "known_error": "These runs use's own PAW data, which differ from the ground state's."}, "notes": ["The gradients are for atoms at rest. Vzz is the tensor's principal value of largest size. A coupling is the size of eQVzz/h, for the isotope's tabulated quadrupole moment Q (Stone, IAEA, INDC(NDS)-0833, 2021). A site's number counts its element's sites in the structure's order.", "Spin–orbit coupling is left out, which can move the gradients at and beside Pt. In our tests it moved some heavy elements' by next to nothing, and Bi's in Bi₂Se₃ by over half."], "caution": "Some of these results are doubtful; see the notes after them.", "structure": {"cell": {"a": 3.919, "c": 11.831}, "sites": [["Mg", "2g", 0, 0, 0.3349], ["Pt", "1c", 0.5, 0.5, 0], ["Pt", "2e", 0, 0.5, 0.5], ["Pt", "2h", 0.5, 0.5, 0.3332], ["Pt", "4i", 0, 0.5, 0.1669], ["Ge", "1a", 0, 0, 0]], "relaxed_in": "r²SCAN", "starting_structure": "a calculated one from the Alexandria database"}, "values": {"sites": {"Mg": {"Vzz_1e21_V_per_m2": 0.03}, "Pt1": {"Vzz_1e21_V_per_m2": -17.8, "asymmetry": 0.0, "Vzz_axis": "along c"}, "Pt2": {"Vzz_1e21_V_per_m2": -5.73, "asymmetry": 0.55, "Vzz_axis": "at right angles to c"}, "Pt3": {"Vzz_1e21_V_per_m2": -7.33, "asymmetry": 0.0, "Vzz_axis": "along c"}, "Pt4": {"Vzz_1e21_V_per_m2": -12.5, "asymmetry": 0.09, "Vzz_axis": "at right angles to c"}, "Ge": {"Vzz_1e21_V_per_m2": 0.74, "asymmetry": 0.0, "isotope": "73Ge", "quadrupole_coupling_size_MHz": 3.51, "highest_NQR_line_MHz": 0.585}}}, "ground_state": {"method": "r²SCAN", "program": "dft", "energy_above_hull_meV_per_atom": 27, "magnetic_order": "none"}, "notes_on_the_results": {"notes": ["By Löwdin's projections in the DFT code, Pt1's d orbitals hold 9.00 electrons, and dxy + dx²−y² − (dxz + dyz)/2 − dz² is +0.02, with z along the axis of Vzz; Pt3's d orbitals hold 9.08 electrons, and dxy + dx²−y² − (dxz + dyz)/2 − dz² is +0.16, with z along the axis of Vzz; Pt4's d orbitals hold 9.03 electrons, and dxy + dx²−y² − (dxz + dyz)/2 − dz² is +0.09, with z along the axis of Vzz. These counts move charge from anions to cations, so they compare only between sites with like neighbours, and to about 0.03 electron. A positive imbalance makes Vzz more positive, but uneven p orbitals, which aren't counted, often outweigh it.", "The gradient at Pt1, Pt2, Pt3 and Pt4 is what is left of large parts that cancel.", "At Mg and Ge, a coarser mesh of k-points may change the gradient by up to a quarter, or by 0.04 × 10²¹ V/m² where it is small.", "We haven't compared a gradient at Pt1, Pt2, Pt3 and Pt4 with measurement, so the known error doesn't cover it.", "At Mg the asymmetry comes out as 0.00, and 25Mg's coupling and highest NQR line as 0.143 and 0.043 MHz. Only Vzz is given as a value, and it shows only that the gradient is near zero, since in a metal so small a one may be mostly the k-mesh's noise."]}, "run_times": {"this_property": ["r²SCAN single point with electric field gradients (12 atoms, 1,014 k-points): 86 s on 4 vCPUs (Intel Xeon).", "r²SCAN single point with electric field gradients on a coarser k-mesh as a check (12 atoms, 486 k-points): 44 s on 4 vCPUs (Intel Xeon).", "r²SCAN single point (12 atoms, 486 k-points): 36 s on 4 vCPUs (AMD EPYC).", "Together these used 11 vCPU-minutes."]}}